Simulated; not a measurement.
{"film": "amorphous InGaZnO₄", "defect": "one H in an oxygen vacancy", "method": "Plane-wave PAW DFT in VASP 6.6.1, with the potentials In_d, Ga_d_GW, Zn, O and H, at 450 eV, in a periodic amorphous cell of about 72 metal atoms, made self-consistent at the one k-point (¼, ¼, ¼). Each run begins with a rough one in PBEsol, which in a charged cell gives a BRMIX warning, as it starts from neutral atoms. Every run is a single point at a structure that r²SCAN relaxed in our DFT code, in a cell that a learned potential had quenched. A defect's structure is a minimum from a search about one site. It needn't be the lowest there, nor its charge the stable one. The cell has one defect for about 100 O, and a uniform background cancels any charge. Its O are matched to the perfect film's by the least movement, which also names any vacant site, and a distance from the defect is from the nearest of that site and its H. r²SCAN and LAK are meta-GGAs, and HSE06 is a screened hybrid. A shift is a core electron's binding energy, as XPS sees it, less its element's mean in the perfect cell. An initial-state shift has no hole, and is that of the depth of r²SCAN's 1s level, for the metals too. A shift with the hole comes from the cost in total energy of taking an electron from one atom's O 1s, In 3d, Ga 2p or Zn 2p shell and out of the cell, while the valence electrons relax, without spin, and the atoms and the other core electrons are held. That cost less the 1s level's depth is set against its mean over eight O, or two atoms of that metal, drawn at random from the perfect cell, and the difference is added to the initial-state shift. A defect's cell is aligned with the perfect one on the levels of the half of the atoms that lie furthest from the defect. The atoms described are any hydroxyl's O, the nearest metal to any H on metal and, where electrons are trapped, the nearby metal or pair of metals whose spheres gain most s electrons in r²SCAN. Beside an H, those must also match the metals that hold the electrons in our DFT code. If that leaves no O or no metal, the most changed one is added, which is that within 4 Å whose 1s level the defect moves most, up or down. In, Ga and Zn count as bonded to O within 2.65, 2.35 and 2.5 Å, and to H within 2.45, 2.2 and 2.25, and H to O within 1.3.", "film's_making": "The film is modelled by 8 cubic, periodic and stoichiometric cells of 168 atoms, with no surface and no hydrogen of their own. A learned potential cooled each from a melt, at 10 K/ps from 1,900 to 700 K, at no pressure. r²SCAN relaxed the cells to zero pressure, though a cube keeps a shear stress of about 1 GPa, and aged them: it put a vacancy (neutral, and +2) or a proton at each O, or a hydride beside each metal atom, relaxed, undid that and relaxed again, and kept any form that was over 0.04 eV lower with no O–O or metal–metal bond. A wider search can still find lower ones. A sputtered or ALD film isn't made so, and its structure may differ.", "known_errors": "An initial-state shift can have the wrong sign beside a defect: in our first 450 or so defects, r²SCAN's hole added 0.4 to 1.0 eV at a hydroxyl, and took 0.3 to 1.0 eV from a metal with trapped electrons, 0.2 ± 0.1 from a hydride's metal and 0.1 ± 0.2 from an O beside a vacancy. Beside a charged defect that was alone, with no free carriers, the shifts would be roughly 0.2 eV higher for each positive charge and lower for each negative one, which can be 100% of them, and that isn't added. The few drawn atoms leave the zero of the shifts with a hole unsure by about 0.04 eV, or 8% of a shift of 0.5 eV. In five defects' cells, a cutoff of 600 eV or four k-points moved r²SCAN's shifts by at most 0.01 eV, or 2% of their mean size. Between gases, such shifts were within about 5% of those of PySCF with all electrons, though each metal had only two or three gases. No larger cell was tried, and no second code has repeated a film.", "lab_check": "Against hydroxyls' measured O 1s shifts in eight crystalline hydroxides and oxyhydroxides, r²SCAN's were 14% (0.16 eV) off on average, mostly too small, which passes our bar of 25%. LAK's and HSE06's were 12% off. In amorphous InGaZnO₄, ZnGa₂O₄ and ZnAl₂O₄, seven separations of O 1s from a metal's line, less the same in that metal's own oxide, were 92% (0.23 eV) off in r²SCAN, which misses that bar, though the sources themselves scatter by 0.1 to 0.3 eV. The shifts of metal–metal bonds in GaSe and InSe had the right sign and were 33% too small, but are too few for a test. No shift at a vacancy or a hydride was checked.", "series": "XPS shifts: single H atoms in oxygen vacancies in amorphous InGaZnO₄", "cell": {"name": "cell 3, site 119", "atoms_with_no_defect": "In24 Ga24 Zn24 O96", "side_Å": 12.92, "film's_density_g/cm³": 5.84}, "charge": "+1", "hydrogen_is": "H on metal", "metals_about_the_vacant_site_in_the_perfect_film": "InGaZn2", "atoms_within_4_Å_of_the_defect_or_described_below,_by_their_numbers_in_this_cell,_xyz_in_Å": "the vacant site: 0.28 -0.15 -0.51; H 167: 0.00 0.00 0.00; Ga 26: -1.51 -0.55 -0.05; Zn 71: 1.09 0.73 1.43; O 152: 0.81 -0.33 -2.62; Zn 55: 1.04 -2.06 -1.82; In 18: 1.26 1.63 -1.89; O 98: 2.09 1.61 -0.03; O 155: 1.08 -1.01 2.33; O 122: -2.59 0.95 -0.05; O 161: -1.76 -1.36 1.64; O 151: -1.89 -1.72 -1.34; O 117: 0.86 -3.03 -0.21; In 14: 0.05 -2.68 1.66; Zn 70: -1.23 -1.16 -3.17; O 149: -0.17 1.43 2.93; O 142: -0.55 2.81 -1.64; Ga 41: -2.22 1.87 -1.66; Zn 56: -1.40 -0.07 3.18; O 145: -2.09 0.68 -3.05; O 95: 3.18 -1.87 -1.83; O 88: -0.14 -2.91 -3.30; O 139: 3.75 -0.96 1.21", "atoms": [{"line": "O 1s of atom 95", "is": "the most changed O within 4 Å", "neighbours_(and_how_many_O_each_metal_has)": "Ga at 1.91 Å (4 O), Ga at 1.98 Å (4 O), Zn at 2.15 Å (4 O), In at 2.20 Å (5 O)", "from_the_defect_Å": 3.62, "in_the_perfect_film": "Ga at 1.90 Å (4 O), Ga at 2.00 Å (5 O), In at 2.11 Å (5 O), Zn at 2.25 Å (5 O)", "moved_from_there_Å": 0.15, "initial-state_shift_in_r²SCAN_eV": 1.02, "of_which_the_change_from_the_perfect_film_eV": 0.62, "shift_with_the_hole_eV": {"r²SCAN": 0.97, "LAK": 1.0, "HSE06": 1.02}}, {"line": "Ga 2p of atom 26", "is": "the nearest metal to an H on metal", "neighbours": "O at 1.79, 1.85 and 1.89 Å; H at 1.61 Å; nearest metal Ga at 2.99 Å", "from_the_defect_Å": 1.61, "in_the_perfect_film": "O at 1.79, 1.86, 1.86 and 1.90 Å; nearest metal Ga at 2.95 Å", "moved_from_there_Å": 0.11, "initial-state_shift_in_r²SCAN_eV": 0.12, "of_which_the_change_from_the_perfect_film_eV": 0.23, "shift_with_the_hole_eV": {"r²SCAN": -0.09, "LAK": -0.1, "HSE06": -0.09}}], "other_atoms_within_4_Å": {"columns": "the atom (and its neighbours), its distance from the defect in Å, its initial-state shift in r²SCAN, and the change in that from the perfect film, in eV", "rows": ["Zn 71 (4 O and 1 H, was 5 O) 1.94 0.18 0.10", "O 152 (InGaZn2, was InGa2Zn) 2.18 0.17 0.42", "Zn 55 (4 O, was 5 O) 2.44 0.42 0.34", "In 18 (5 O, was 6 O) 2.45 0.13 0.19", "O 98 (In2Zn, was In2GaZn) 2.57 -0.08 -0.04", "O 155 (In2Zn, was In2Zn2) 2.75 -0.48 -0.13", "O 122 (InGa2) 2.76 0.37 -0.09", "O 161 (InGaZn2) 2.77 0.65 -0.01", "O 151 (GaZn2) 2.81 -0.59 0.14", "O 117 (InGaZn) 2.95 0.06 0.07", "In 14 (5 O) 3.15 -0.04 -0.01", "Zn 70 (6 O, was 5 O) 3.22 -0.68 -0.14", "O 149 (GaZn3, was GaZn2) 3.26 -0.03 0.25", "O 142 (In3Ga) 3.27 0.34 0.22", "Ga 41 (4 O) 3.34 0.04 0.03", "Zn 56 (4 O, was 5 O) 3.48 -0.02 0.11", "O 145 (InGaZn) 3.57 -0.76 -0.06", "O 88 (InGaZn2) 3.95 0.12 0.25", "O 139 (GaZn2, was GaZn3) 3.96 -0.08 -0.54"]}, "initial-state_shifts_in_r²SCAN_of_the_cell's_95_O": {"mean_change_from_the_perfect_film_of_the_13_within_4_Å_eV": 0.08, "greatest_eV": {"here": 1.02, "at_the_same_sites_in_the_perfect_film": 1.0}, "number_over_+0.8_eV": {"here": 4, "at_the_same_sites_in_the_perfect_film": 2}}, "rough_addition_to_the_shifts_beside_the_defect_if_it_were_alone,_with_no_background_or_free_carriers,_as_a_point_charge_in_the_film's_calculated_static_permittivity_eV": 0.2, "mean_seconds_for_one_hole_on_16_vCPUs,_with_the_last_two_starting_from_r²SCAN's_orbitals": {"the start in PBEsol": 400, "r²SCAN": 570, "LAK": 693, "HSE06": 4418}, "run_times": ["r²SCAN ground state, with core levels and field gradients, in VASP, 2 runs (168 atoms): 440 to 603 s each on 16 vCPUs (AMD EPYC).", "single points with a core hole in r²SCAN, then LAK, then HSE06, in VASP, 2 runs (168 atoms): 3,348 to 8,817 s each on 16 vCPUs (Intel Xeon).", "LAK ground state, with core levels and field gradients, in VASP (168 atoms): 873 s on 16 vCPUs (AMD EPYC).", "HSE06 ground state, with core levels and field gradients, in VASP (168 atoms): 3,196 s on 16 vCPUs (AMD EPYC)."]}